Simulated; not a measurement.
{"formula": "LaRh", "space_group": "Cmcm", "property": "relaxed structure and ground state", "method": {"name": "BEEF-vdW", "program": "VASP 6.6.1", "in_general": "The crystal is relaxed with density functional theory in VASP, a plane-wave PAW code, using BEEF-vdW, a nonlocal van der Waals functional that was trained on molecules, solids and surfaces, with spin. DFT starts from a learned potential's guess (PET-MAD or PET-OMat) where that lies near the starting structure, and from the starting structure too where the guess goes far. A few collinear magnetic orders are tried wherever a moment survives, and the relaxation keeps the starting symmetry unless such an order lowers it. All this is at 0 K, for perfectly ordered crystals, without zero-point energy, spin–orbit coupling or a Hubbard U. VASP gives the energies, forces and stresses, and our own optimiser moves the atoms and the cell, with the stress corrected for the finite cutoff."}, "values": {"volume_Å3_per_atom": 24.41, "density_g_per_cm3": 8.23, "formation_energy_eV_per_atom": -0.764, "band_gap_eV": 0.0, "magnetic_order": "none"}, "structure": {"cell": {"a": 4.003, "b": 11.377, "c": 4.287}, "sites": [["La", "4c", 0, 0.1386, 0.25], ["Rh", "4c", 0, 0.4097, 0.25]], "relaxed_in": "BEEF-vdW", "starting_structure": "a calculated one from the Materials Project", "before_relaxation": {"space_group": "Cmcm", "cell": {"a": 3.965, "b": 11.485, "c": 4.148}, "sites": [["La", "4c", 0, 0.1386, 0.25], ["Rh", "4c", 0, 0.4116, 0.25]]}}, "notes_on_the_results": {"notes": ["Relaxed LaRh: space group Cmcm, 4 atoms in the primitive cell, 24.41 Å³ per atom, 8.23 g/cm³", "Neighbours: La has 7 Rh (4 at 2.98, 1 at 3.09 and 2 at 3.28 Å) and 8 La (2 at 3.81, 4 at 3.88 and 2 at 4.00 Å). Rh has 2 Rh at 2.97 Å and 7 La (4 at 2.98, 1 at 3.09 and 2 at 3.28 Å).", "Formation energy: −0.764 eV per atom, from double hcp La (space group P6_3/mmc) and fcc Rh (space group Fm-3m).", "Magnetism: no moments. No lower state came from starting with parallel spins.", "Band gap (BEEF-vdW): none, so it is a metal. The density of states at the Fermi level, averaged over about 0.1 eV, is 0.36 per eV per atom."]}, "run_times": {"this_calculation": ["VASP, BEEF-vdW single point, 3 runs (4 atoms, light settings): from 48 s (240 k-points) to 1.9 min (240 k-points, spin-polarised) on 16 vCPUs (AMD EPYC), summing to 3.5 min.", "The learned potential PET-OMat, finite-difference Hessian to precondition DFT's relaxation, 2 runs (4 atoms): 9 to 11 s each on 4 vCPUs (Intel Xeon).", "VASP, BEEF-vdW relaxation, 2 runs (4 atoms): 2.9 min (200 k-points, 4 steps) and 5.2 min (1,200 k-points, 3 steps) on 16 vCPUs.", "VASP, BEEF-vdW single point with band energies (4 atoms, 480 k-points, bands at 238 k-points): 2.8 min on 16 vCPUs (Intel Xeon).", "Together these used 3.9 vCPU-hours."]}}